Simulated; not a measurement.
{"material": "amorphous Al₇₁Hf₁₈Si₁₁ oxide", "family": "amorphous high-κ oxides", "design": {"base": "Al", "second": "Hf", "second_percent": 18, "third": "Si", "third_percent": 11, "fourth": null, "fourth_percent": 0, "nitrogen": 0}, "nominal_atomic_percent": {"Al": 26.84, "Hf": 6.81, "O": 62.19, "Si": 4.16}, "method": "The learned potential PET-MAD-S 1.6 cooled 6 melts of about 100 atoms (starting temperature 3100 to 3500 K) at 69 to 78 K/ps, with its pressure corrected to DFT's, to 45% of their starting temperature, and then to 300 K in a few ps. r²SCAN+rVV10 then relaxed each glass's atoms and volume at 0 K. Springs kept the hot anions from pairing. So fast a quench leaves more disorder than a real glass has, and the composition may really crystallise or unmix. VASP then calculated the cells in r²SCAN+rVV10 at one k-point, without spin. A cell counts as relaxed if no force is over 0.15 eV/Å. A learned potential proposes how the ions follow a strain or a field, and directions in which it slides are pinned. That can leave one cell's modulus a fifth too high. The moduli are Voigt's averages, an upper bound. Neighbours are counted within 1.32 times the cation's usual distance to its three nearest anions, and their means are over the cations. The mean bond length averages each kind of bond's median. The formation energy is from the elements' crystals and molecules, whose runs had their own cutoff and k-meshes, with no correction. The electrons' responses are plain r²SCAN's. The spectrum is of independent electrons on a finer mesh, with the empty bands raised by HSE06's shift. Tauc's line is fitted where α is 30,000 to 200,000 per cm, and no gap is given where it ends well below the cells' lowest transitions. The index is at 633 nm, from ε∞ in a finite field, with that spectrum's dispersion.", "check_against_measurements": {"summary": "Against measurements on dense films and bulk glasses of oxides and oxynitrides, this method's mean error, and its root-mean-square error in a change, were: density 1% low and 5% (45 cases); Young's modulus 18% low and 21% (29 cases); index 1% high and 3% (34 cases); dielectric constant κ 3% low and 37% (76 cases); Tauc gap 13% low and 23% (31 cases, and 1 with no value). Over amorphous materials of all sorts, they were 1% high and 2% for 50 bond lengths, and 1% high and 13% for 53 coordination numbers. No formation energy or thermal conductivity was compared.", "properties": {"density": {"bar": "met", "least_change_taken_as_resolved": "12%"}, "Young's modulus": {"bar": "missed, with an error in a change of 21% (23% among films), against a bar of 11% and 64% for predicting no change", "least_change_taken_as_resolved": "26%"}, "refractive index": {"bar": "missed, with an error in a change of 4.1% among films, against a bar of 3.5% and 19% for predicting no change", "least_change_taken_as_resolved": "7%"}, "dielectric constant κ": {"bar": "missed, with an error in a change of 37% (45% among films), against a bar of 15% and 90% for predicting no change", "least_change_taken_as_resolved": "57%"}, "Tauc gap": {"bar": "missed, with an error in a change of 23%, against a bar of 9% and 39% for predicting no change", "least_change_taken_as_resolved": "26%"}, "mean bond length": {"bar": "missed, with an error in a change of 2.7% among films, against a bar of 2% and 22% for predicting no change", "least_change_taken_as_resolved": "4%"}, "mean coordination number": {"bar": "missed, with an error in a change of 13% (15% among films), against a bar of 10% and 69% for predicting no change", "least_change_taken_as_resolved": "17%"}}}, "density_g_per_cm3": {"mean": 4.473, "standard_error": 0.087, "cells": 6}, "youngs_modulus_gpa": {"mean": 149.385, "standard_error": 6.02, "cells": 6}, "refractive_index": {"mean": 1.74, "standard_error": 0.015, "cells": 4}, "static_dielectric_constant": {"mean": 9.118, "standard_error": 0.389, "cells": 4}, "tauc_gap_ev": {"mean": 6.117, "standard_error": 0.052, "cells": 4}, "mean_coordination": {"mean": 4.86, "standard_error": 0.057, "cells": 6}, "mean_bond_length_angstrom": {"mean": 1.861, "standard_error": 0.006, "cells": 6}, "formation_energy_ev_per_atom": {"mean": -3.292, "standard_error": 0.007, "cells": 6}, "reuss_lower_bound_on_youngs_modulus_gpa": 137.709, "neighbours": {"Al": {"O": {"number": 4.654, "median_distance_angstrom": 1.811}}, "Hf": {"O": {"number": 6.195, "median_distance_angstrom": 2.101}}, "O": {"Al": {"number": 2.011, "median_distance_angstrom": 1.811}, "Hf": {"number": 0.677, "median_distance_angstrom": 2.101}, "Si": {"number": 0.267, "median_distance_angstrom": 1.628}}, "Si": {"O": {"number": 4.0, "median_distance_angstrom": 1.628}}}, "spectrum": {"note": "Near and below the gap it includes the defect states that so fast a quench leaves.", "photon_energy_ev": [5.1, 5.6, 6.1, 6.6, 7.1, 7.6, 8.1, 8.6, 9.1], "epsilon_2": [0.0, 0.004, 0.034, 0.156, 0.503, 1.088, 1.639, 2.026, 2.179]}, "notes_on_the_results": {"remarks": ["HSE06's highest filled and lowest empty levels at Γ, which may be a defect's, lie 5.79, 5.71, 5.39, 5.75 eV apart in the cells. It puts the six levels on each side of the gap 1.20 eV further apart, on average, than r²SCAN does.", "Tauc's line is fitted to the cells' mean r²SCAN spectrum of independent electrons, raised by that much, where α is 30,000 to 200,000 cm⁻¹. α first reaches 10,000 cm⁻¹ at 6.30 eV and 100,000 cm⁻¹ at 7.20 eV.", "The cells' own indices are 1.777, 1.712, 1.750, 1.720, and those cells' mean density is 4.450 g/cm³."]}, "run_times": ["melt and quench on the learned potential PET-MAD-S 1.6 (with VASP's single points, to correct its pressure), 6 runs (98 to 103 atoms): 7,301 to 9,605 s each on 4 vCPUs (AMD EPYC).", "r²SCAN+rVV10 relaxation in VASP, 6 runs (98 to 103 atoms): 209 to 285 s each on 16 vCPUs (AMD EPYC, Intel Xeon).", "r²SCAN response to a field in VASP, 4 runs (98 to 103 atoms): 718 to 3,497 s each on 16 vCPUs (AMD EPYC).", "r²SCAN+rVV10 force constants in VASP, 4 runs (98 to 103 atoms): 379 to 793 s each on 16 vCPUs (AMD EPYC).", "r²SCAN+rVV10 elastic constants in VASP, 6 runs (98 to 103 atoms): 538 to 1,050 s each on 16 vCPUs (AMD EPYC, Intel Xeon).", "HSE06 levels in VASP, 4 runs (98 to 103 atoms): 91 to 207 s each on 16 vCPUs (AMD EPYC, Intel Xeon).", "r²SCAN optical spectrum in VASP, 4 runs (98 to 103 atoms): 353 to 605 s each on 16 vCPUs (AMD EPYC, Intel Xeon)."]}